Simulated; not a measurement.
{"material": "amorphous Si₇₃Ba₂₁Y₆ oxynitride with 60% N", "nominal_atomic_percent": {"Ba": 8.92, "N": 34.51, "O": 23.01, "Si": 31.01, "Y": 2.55}, "how_its_cells_were_made": "The learned potential PET-MAD-S 1.6 cooled 6 melts of about 100 atoms (starting temperature 3900 to 4300 K) at 85 to 94 K/ps, with its pressure corrected to DFT's, to 45% of their starting temperature, and then to 300 K in a few ps. VASP, in r²SCAN+rVV10 without spin, then relaxed each glass's atoms and volume at 0 K. Springs kept the hot anions from pairing. So fast a quench leaves more disorder than a real glass has, and the composition may really crystallise or unmix.", "cells": 6, "density": {"method": "The volume that VASP's r²SCAN+rVV10 gave after the learned potential's quench.", "known_error": "It was 4% from the measured density (root mean square) in 45 oxide glasses and dense films.", "g_per_cm3": 3.76}, "thermal_conductivity": {"method": "Calculated by the harmonic theory of Allen and Feldman, in r²SCAN+rVV10 without spin, by our plane-wave PAW DFT code. That relaxed each cell's atoms again at its volume, to 0.003 eV/Å, and found its force constants by perturbation theory, at 500 eV and Γ. They were interpolated to 4×4×4 wavevectors, with the long-ranged forces of the Born charges. A mode's diffusivity sums its couplings to the others by the heat flux, and we gave that sum's delta function a Gaussian's standard deviation of 1.4 to 1.5 meV, which is four spacings of the lower half of the modes. The modes have Bose–Einstein statistics, and the structure is frozen at every temperature. Anharmonicity, the long free paths of sound waves, any electrons' heat and a film's interfaces are left out.", "known_error": "It usually reads low, and it failed its check on films. For about 55 bulk oxide glasses at room temperature, it gave a median 0.8 of the measured value, and 0.65 to 1.1 for eight in ten. About a quarter of those were measured as diffusivities, which we multiplied by our own heat capacities. For 19 oxide and nitride films the median was 0.8 too, but that range was 0.5 to 1.6, and it predicted the changes between one laboratory's films no better than assuming none. In–Zn and In–Ga–Zn oxides read 0.45 to 0.75, and no oxide of Hf or Zr could be checked. Other temperatures are nearly unchecked, and the cold values can be much lower still, as Si₃N₄'s was at 100 K.", "numerical_tests": "In tests on three to fourteen oxide cells each, other k-points, a higher cutoff or HSE06 moved the value at 300 K by under 2%. Twice the atoms moved Al₂O₃'s by 2%, and SiO₂'s by −1 ± 8%. VASP's force constants, with our own sum, agreed within 3% in two cells.", "at_300_k_w_per_m_k": 0.721, "its_standard_error_over_the_cells": 0.02, "by_cell_at_300_k_w_per_m_k": {"1": 0.707, "2": 0.777, "3": 0.662, "4": 0.656, "5": 0.806, "6": 0.722}, "thermal_diffusivity_at_300_k_mm2_per_s": 0.388, "by_temperature_w_per_m_k": {"100 K": 0.319, "150 K": 0.466, "200 K": 0.577, "250 K": 0.659, "300 K": 0.721, "400 K": 0.806, "500 K": 0.858, "600 K": 0.891}}, "minimum_thermal_conductivity": {"method": "Cahill and Pohl's formula, for comparison, with the speeds of sound from Voigt's averages of VASP's r²SCAN+rVV10 elastic constants. For those a learned potential proposed how the ions follow a strain.", "known_error": "For about 75 oxides and nitrides, the value at 300 K was a median 1.0 times the measured one, and 0.7 to 1.6 for eight in ten. Such cells' Young's moduli average about a fifth under the measured ones, so the speeds are probably a tenth low.", "longitudinal_and_transverse_speeds_km_per_s": [6.15, 3.39], "at_300_k_w_per_m_k": 1.1, "at_high_temperature_w_per_m_k": 1.2}, "thermodynamics": {"method": "Our harmonic sums over the same r²SCAN+rVV10 modes of our DFT code, at constant volume.", "known_error": "They weren't checked against measurements. They leave out anharmonicity, expansion, the glass transition and the configurational entropy.", "heat_capacity_j_per_g_k": {"100 K": 0.184, "150 K": 0.281, "200 K": 0.365, "250 K": 0.435, "300 K": 0.494, "400 K": 0.58, "500 K": 0.636, "600 K": 0.673}, "vibrational_entropy_at_300_k_j_per_k_and_mole_of_atoms": 15.6, "zero_point_energy_mev_per_atom": 94.5}, "vibrations": {"method": "Our sums over the same harmonic r²SCAN+rVV10 modes and Allen–Feldman diffusivities of our DFT code, with the cells pooled. A participation ratio is 1 where all atoms share a mode's energy equally.", "known_error": "They weren't checked against measurements. In four cells of various glasses, VASP's wavenumbers agreed within about 5 cm⁻¹ (root mean square). So small a cell describes the lowest band poorly, and overstates a localised mode's participation ratio.", "columns": ["per cent of the modes", "their mean diffusivity in mm²/s", "per cent of the conductivity at 300 K", "their mean participation ratio at Γ", "per cent of the infrared intensity at Γ, by the Born charges of every cell"], "by_wavenumber_per_cm": {"0 to 100": [8.4, 0.48, 16.2, 0.09, 0.9], "100 to 200": [11.6, 0.469, 21.3, 0.3, 2.6], "200 to 300": [11.9, 0.462, 20.1, 0.42, 2.3], "300 to 400": [12.4, 0.421, 17.1, 0.43, 4.0], "400 to 500": [11.5, 0.374, 12.2, 0.43, 7.4], "500 to 600": [7.2, 0.26, 4.5, 0.34, 5.9], "600 to 700": [6.9, 0.216, 2.9, 0.28, 7.0], "700 to 800": [7.5, 0.178, 2.0, 0.25, 13.8], "800 to 900": [6.8, 0.167, 1.4, 0.19, 17.2], "900 to 1000": [7.1, 0.213, 1.4, 0.16, 21.8], "1000 to 1100": [5.2, 0.211, 0.8, 0.12, 10.0], "1100 to 1200": [2.7, 0.131, 0.2, 0.07, 4.7], "1200 to 1300": [0.7, 0.055, 0.0, 0.03, 1.9], "1300 to 1400": [0.1, 0.016, 0.0, 0.02, 0.3]}}, "dielectric_response": {"method": "Perturbation theory in r²SCAN+rVV10 by our DFT code, on a shifted 2×2×2 mesh, with the ions' part from the harmonic modes at Γ. One soft mode can dominate that part in a cell, so these are medians over every cell.", "known_error": "These weren't themselves checked against measurements. In 356 oxide cells both constants were a median 2% above those of a method in VASP, whose static constant erred by about 25% against measured oxides. That one was 1.6 to 1.8 times too high for five of nine films with much La or Zr, and only 0.4 to 0.6 of the four highest measured constants, those of Nb₂O₅, SrTa₂O₆, LaLuO₃ and a bismuth borate.", "electronic_dielectric_constant": 3.54, "static_dielectric_constant": 10.1, "mean_born_charges_e": {"Ba": 2.71, "N": -2.36, "O": -2.02, "Si": 3.06, "Y": 3.53}}, "run_times": ["r²SCAN+rVV10 relaxation, perturbation theory with a field and Allen–Feldman sums in our DFT code, 6 runs (99 to 101 atoms): 342 to 517 s each on 16 vCPUs (AMD EPYC)."]}